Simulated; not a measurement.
{"formula": "YNi5Ga7", "space_group": "Imm2", "property": "Bader charges", "method": {"name": "r²SCAN, with Bader's analysis of the density", "program": "our DFT code", "known_error": "In our tests on over 100 crystals, our DFT code's and VASP's mean charges of an element differed by 0.01 e in the median, and by about 0.3 e at most, in perchlorates, where our DFT code's match a calculation with all the electrons."}, "notes": ["Sites are numbered by element in the order of the structure's list, and are given only where an element's atoms differ by 0.05 e or more.", "A Bader charge is not an oxidation state: in a salt it's usually smaller, and in an alloy it also counts how the atoms share the space.", "Our own script averages the atoms' charges, and gives any maximum of the density on a bond between two like atoms of a non-metal or metalloid to those atoms.", "Electrons between the atoms, as in an electride, count as an atom's unless the density has a maximum there."], "values": {"mean_charges_e": {"Y": 1.65, "Ni": -0.41, "Ga": 0.06}, "charges_of_unlike_sites_e": {"Ga1": 0.03, "Ga2": 0.04, "Ga3": 0.04, "Ga4": 0.03, "Ga5": 0.11}, "mean_basin_volumes_Å3": {"Y": 14.4, "Ni": 13.0, "Ga": 14.3}}, "structure": {"cell": {"a": 5.018, "b": 8.572, "c": 8.352}, "sites": [["Y", "2a", 0, 0, 0], ["Ni", "2b", 0, 0.5, 0.2724], ["Ni", "8e", 0.2471, 0.2596, 0.753], ["Ga", "2a", 0, 0, 0.355], ["Ga", "2a", 0, 0, 0.6617], ["Ga", "2b", 0, 0.5, 0.7373], ["Ga", "4d", 0, 0.2974, 0.4923], ["Ga", "4d", 0, 0.3439, 0.0209]], "relaxed_in": "r²SCAN", "starting_structure": "a calculated one from the Alexandria database"}, "ground_state": {"method": "r²SCAN", "program": "our DFT code", "energy_above_hull_meV_per_atom": 42, "magnetic_order": "none"}, "run_times": {"this_property": ["Our DFT code, r²SCAN single point with Bader charges (13 atoms, 500 k-points): 30 s on 16 vCPUs (AMD EPYC)."]}}